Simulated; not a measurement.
{"formula": "ZrRhPtAu", "space_group": "Pmmm", "property": "Mössbauer parameters", "of": {"nucleus": "197Au"}, "method": {"name": "r²SCAN", "program": "dft", "known_error": "Those of linear gold(I) were 11 to 38% too small, and those of square-planar gold(III) up to 1.9 mm/s off, most of all where the measured one is near zero."}, "notes": ["Spin–orbit coupling is left out, which can move the gradients at and beside Pt and Au. In our tests it moved some heavy elements' by next to nothing, and Bi's in Bi₂Se₃ by over half.", "The line was fitted to shifts from −1.47 to +2.45 mm/s, so one outside that range may be further off."], "values": {"sites": {"Au": {"isomer_shift_mm_per_s": null, "quadrupole_splitting_mm_per_s": -0.85, "Vzz_1e21_V_per_m2": -7.84, "asymmetry": 0.34, "Vzz_axis": "along a"}}}, "structure": {"cell": {"a": 3.84, "b": 4.057, "c": 4.205}, "sites": [["Zr", "1a", 0, 0, 0], ["Rh", "1f", 0.5, 0.5, 0], ["Pt", "1d", 0.5, 0, 0.5], ["Au", "1g", 0, 0.5, 0.5]], "relaxed_in": "r²SCAN", "starting_structure": "a calculated one from the Alexandria database"}, "ground_state": {"method": "r²SCAN", "program": "dft", "energy_above_hull_meV_per_atom": 1, "magnetic_order": "none"}, "notes_on_the_results": {"notes": ["The parameters are for atoms at rest. Velocities are for the γ ray of 77.3 keV. The splitting has the sign of eQVzz, for the ground level's tabulated quadrupole moment Q of +547 mb (Stone, IAEA, INDC(NDS)-0833, 2021).", "At Au the isomer shift comes out as +2.55 mm/s.", "By Löwdin's projections in the DFT code, Au's d orbitals hold 9.55 electrons, and dxy + dx²−y² − (dxz + dyz)/2 − dz² is −0.04, with z along the axis of Vzz. These counts move charge from anions to cations, so they compare only between sites with like neighbours, and to about 0.03 electron. A positive imbalance makes Vzz more positive, but uneven p orbitals, which aren't counted, often outweigh it.", "The isomer shift is against a source in Pt, from the density at the nucleus by a straight line that is fitted to the measured shifts of 12 sites. It misses those by nearly a fifth of their range, so the shift isn't given as a value."]}, "run_times": {"this_property": ["r²SCAN single point with electric field gradients (4 atoms, 15,120 k-points): 2.0 min on 4 vCPUs (Intel Xeon).", "r²SCAN single point with electric field gradients on a coarser k-mesh as a check (4 atoms, 5,880 k-points): 68 s on 4 vCPUs (Intel Xeon).", "r²SCAN single point (4 atoms, 3,168 k-points): 41 s on 4 vCPUs (AMD EPYC).", "Together these used 15 vCPU-minutes."]}}